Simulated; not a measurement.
{"material": "amorphous Si oxynitride with 49% N", "nominal_atomic_percent": {"N": 30.2, "O": 31.43, "Si": 38.37}, "how_its_cells_were_made": "The learned potential PET-MAD-S 1.6 cooled 6 melts of about 99 atoms (starting temperature 4000 to 4300 K) at 87 to 95 K/ps, with its pressure corrected to DFT's, to 45% of their starting temperature, and then to 300 K in a few ps. VASP, in r²SCAN+rVV10 without spin, then relaxed each glass's atoms and volume at 0 K. Springs kept the hot anions from pairing. So fast a quench leaves more disorder than a real glass has, and the composition may really crystallise or unmix.", "cell": "Number 3 of 6. One cell's values scatter about the glass's.", "atoms_in_the_cell": {"N": 30, "O": 31, "Si": 38}, "structure": {"method": "A learned potential's quench, last relaxed in r²SCAN+rVV10 by our DFT code.", "cubic_cell_side_angstrom": 10.663, "positions_angstrom": {"N": [[5.31, 7.79, 0.62], [5.68, 6.3, 7.76], [5.95, 4.55, 1.0], [9.6, 9.03, 9.37], [3.32, 3.61, 2.12], [7.88, 8.76, 4.61], [5.52, 3.89, 3.87], [6.93, 6.22, 10.26], [3.37, 6.33, 6.92], [1.5, 5.37, 0.72], [3.84, 5.76, 9.75], [9.33, 3.9, 0.67], [9.96, 3.37, 8.4], [7.82, 5.92, 4.35], [1.83, 2.7, 7.1], [7.88, 3.83, 2.6], [4.02, 9.52, 9.35], [2.12, 5.92, 3.5], [7.63, 9.05, 1.0], [1.74, 1.09, 2.05], [10.22, 4.85, 3.35], [1.49, 5.22, 8.46], [5.78, 0.06, 10.64], [10.36, 8.53, 0.95], [4.05, 0.99, 8.11], [10.17, 10.26, 3.07], [3.27, 1.41, 0.2], [9.96, 2.02, 2.84], [3.7, 2.25, 5.55], [8.38, 6.28, 1.65]], "O": [[5.4, 9.81, 2.43], [6.14, 1.46, 5.04], [9.28, 0.38, 0.68], [4.39, 1.52, 3.01], [2.14, 9.91, 7.12], [7.58, 1.99, 7.25], [1.32, 10.17, 10.25], [1.48, 3.45, 4.39], [0.83, 5.4, 5.9], [1.6, 8.6, 2.69], [7.49, 4.45, 8.27], [4.55, 8.91, 6.82], [8.29, 2.22, 9.68], [7.44, 0.76, 2.36], [3.88, 7.98, 3.33], [0.53, 2.04, 10.37], [8.66, 0.67, 5.24], [4.14, 5.83, 1.83], [6.79, 8.75, 9.03], [2.04, 8.14, 5.17], [1.62, 7.56, 9.77], [10.43, 9.48, 5.78], [5.58, 7.17, 5.22], [0.84, 7.62, 7.28], [1.29, 1.0, 4.76], [7.95, 3.32, 5.17], [10.07, 7.48, 3.48], [8.24, 9.61, 7.12], [8.33, 7.01, 7.97], [4.31, 3.77, 7.89], [6.35, 7.42, 2.79]], "Si": [[0.58, 0.94, 3.29], [3.24, 1.92, 1.9], [2.54, 5.17, 1.94], [2.07, 5.96, 9.98], [2.37, 7.6, 3.69], [8.25, 3.03, 8.26], [7.6, 1.81, 5.64], [3.66, 9.94, 7.73], [9.77, 2.82, 10.12], [7.17, 6.03, 8.55], [1.67, 6.25, 7.06], [0.54, 8.7, 10.15], [5.03, 8.26, 2.31], [4.93, 2.29, 4.36], [3.62, 2.43, 7.28], [7.24, 4.3, 4.08], [6.56, 10.4, 1.45], [2.0, 2.32, 5.4], [9.54, 3.59, 2.4], [9.13, 6.18, 3.2], [10.66, 8.7, 2.58], [8.3, 8.61, 8.34], [9.1, 9.46, 0.29], [7.73, 4.72, 1.09], [6.99, 7.42, 4.44], [9.06, 0.69, 2.29], [5.53, 9.08, 9.99], [0.96, 4.98, 4.31], [1.14, 8.89, 6.3], [4.31, 0.55, 9.83], [0.82, 3.77, 7.92], [7.23, 7.36, 1.04], [1.57, 0.93, 0.32], [4.82, 7.3, 6.62], [8.78, 9.71, 5.58], [4.89, 4.31, 2.32], [4.25, 5.4, 8.12], [5.16, 5.95, 0.21]]}}, "density": {"method": "The volume that VASP's r²SCAN+rVV10 gave after the learned potential's quench.", "known_error": "It was 4% from the measured density (root mean square) in 45 oxide glasses and dense films.", "g_per_cm3": 2.72}, "thermal_conductivity": {"method": "Calculated by the harmonic theory of Allen and Feldman, in r²SCAN+rVV10 without spin, by our plane-wave PAW DFT code. That relaxed the cell's atoms again at its volume, to 0.003 eV/Å, and found its force constants by perturbation theory, at 500 eV and Γ. They were interpolated to 4×4×4 wavevectors, with the long-ranged forces of the Born charges. A mode's diffusivity sums its couplings to the others by the heat flux, and we gave that sum's delta function a Gaussian's standard deviation of 1.7 meV, which is four spacings of the lower half of the modes. The modes have Bose–Einstein statistics, and the structure is frozen at every temperature. Anharmonicity, the long free paths of sound waves, any electrons' heat and a film's interfaces are left out.", "known_error": "It usually reads low, and it failed its check on films. For about 55 bulk oxide glasses at room temperature, it gave a median 0.8 of the measured value, and 0.65 to 1.1 for eight in ten. About a quarter of those were measured as diffusivities, which we multiplied by our own heat capacities. For 19 oxide and nitride films the median was 0.8 too, but that range was 0.5 to 1.6, and it predicted the changes between one laboratory's films no better than assuming none. In–Zn and In–Ga–Zn oxides read 0.45 to 0.75, and no oxide of Hf or Zr could be checked. Other temperatures are nearly unchecked, and the cold values can be much lower still, as Si₃N₄'s was at 100 K.", "cautions": ["Some of these results are doubtful; see the notes after them."], "at_300_k_w_per_m_k": 1.14, "along_x_y_and_z_at_300_k_w_per_m_k": [1.23, 1.1, 1.08], "by_temperature_w_per_m_k": {"100 K": 0.459, "150 K": 0.708, "200 K": 0.893, "250 K": 1.03, "300 K": 1.14, "400 K": 1.28, "500 K": 1.37, "600 K": 1.43}, "notes_on_the_results": {"cautions": ["In this cell, halving or doubling the Gaussian changes the value at 100 K by 11%."]}}, "dielectric_response": {"method": "Perturbation theory in r²SCAN+rVV10 by our DFT code, on a shifted 2×2×2 mesh, with the ions' part from the harmonic modes at Γ. One soft mode can dominate that part in a cell.", "known_error": "These weren't themselves checked against measurements. In 356 oxide cells both constants were a median 2% above those of a method in VASP, whose static constant erred by about 25% against measured oxides. That one was 1.6 to 1.8 times too high for five of nine films with much La or Zr, and only 0.4 to 0.6 of the four highest measured constants, those of Nb₂O₅, SrTa₂O₆, LaLuO₃ and a bismuth borate.", "electronic_dielectric_constant": 3.07, "static_dielectric_constant": 6.31, "mean_born_charges_e": {"N": -2.17, "O": -1.86, "Si": 3.23}}, "run_times": ["r²SCAN+rVV10 relaxation, perturbation theory with a field and Allen–Feldman sums in our DFT code (99 atoms): 383 s on 16 vCPUs (AMD EPYC)."]}